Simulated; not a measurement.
{"property": "adsorption energy", "adsorbate": "CF2", "adsorbate_name": "difluorocarbene", "adsorbate_formula": "CF2", "surface": "TiN(111), with a full layer of F in the places of the next N", "series": ["Adsorption of CF2 on TiN(111), changing how the surface is ended"], "definition": "The energy of the slab with one adsorbate, less those of the relaxed clean slab and the free adsorbate, so that a negative one means binding. It has no zero-point, thermal or spin–orbit term.", "method": "Plane-wave PAW DFT, with a dipole correction and Gaussian smearing of 0.2 eV, extrapolated to none. r²SCAN+rVV10 relaxed the slabs at a cutoff of 570 eV with a shifted 2×2 mesh, and their energies are single points with a shifted 3×3 mesh. rev-vdW-DF2 and vdW-DF2 each relaxed the lowest structure and its references again, with no search of its own (so a looser form may be lower in it) and with the slab scaled to its own lattice, at 510 eV (570 for vdW-DF2). The free adsorbate is in a box, at Γ with 0.01 eV of smearing. The DFT code's cutoffs are the middle of a smooth edge, and its single points have its search for lower electronic states. The slab's runs have no spin.", "slab": "The slab was cut from the bulk crystal, with 7 atomic layers, of which 4 are Ti. The lowest 3 are held at the bulk's places. A held layer of O covers its back. Its cell has 48 Ti, 36 N, 12 F and 12 O, and one adsorbate on one side, which is 1.08 per nm².", "search": "The learned potential PET-MAD with D3 and another learned potential proposed poses from 208 starts and 24 further moves. DFT took a few steps in 10 trials, and went on to relax 4. The search was for the whole molecule, and didn't look for its reactions, whose products may lie much lower. Starts were put in contact, so a barrier may lie between the gas and a structure here.", "known_errors": "This sort of face wasn't checked against measurements. On others r²SCAN+rVV10 mostly bound small adsorbates too strongly, with mean errors of 23% for atoms, radicals and CO on bare metals, 31% for other molecules there and 41% on bare conducting compounds. Against the RPA on its own structures, on Cu, Ru, Mo and TiN, r²SCAN+rVV10 bound molecules more strongly by 0.42 eV on average (44%, in 38 cases), and atoms and radicals by 0.45 eV (12%, in 17). rev-vdW-DF2 did so by 21% and 13%. In 70 random cases, two searches that were at least as thorough as this one differed by over 0.05 eV in five (by up to 1.2 eV, or about 50%), and in a sixth only one of them found a minimum with the molecule whole. So a lower structure is missed in a few per cent or more. In 25 cases, 1.3 to 2 times the area moved the energy by 0.02 eV on average (1%), and 0.19 at most. On ten metallic faces two more held layers moved CO's and O's energies by 0.06 eV on average (2%), and by 0.13 at most.", "notes": ["The full, ordered layer is an idealised ending."], "adsorption_energy_eV": {"r²SCAN+rVV10": -0.33, "rev-vdW-DF2": -0.01, "vdW-DF2": 0.04}, "agreement": "The functionals disagree on the sign, which is negative only in r²SCAN+rVV10 and rev-vdW-DF2. They span 0.37 eV, or 112% of r²SCAN+rVV10's value.", "in_r²SCAN+rVV10": {"geometry": {"about": "A bond here is a distance within 0.4 Å of the sum of two covalent radii, or 0.3 Å with H.", "binding": "Its C is bonded to 1 Ti of the surface. Within the slab 1 Ti–F bond opened.", "bonds_to_the_surface": {"adsorbate C (which had bonds to 2 F) to surface Ti (which had 3 F and 3 N among its neighbours)": {"ang": [2.11], "bond_index_ICOBI": [0.71]}}, "height_of_its_lowest_C_over_the_outermost_F_ang": 0.9, "its_most_changed_bonds_free_and_adsorbed_ang": {"C–F": [[1.305, 1.313], [1.305, 1.313]]}, "angles_free_and_adsorbed_deg": {"at its bonded C": [[104.5], [105.9]]}, "largest_move_in_the_slab_but_for_H_ang": {"F": 1.21}, "shortest_distance_to_its_periodic_images_ang": 8.58}, "parts_of_the_energy_eV": {"straining_the_slab": 1.38, "straining_the_adsorbate": 0.01, "joining_the_two_in_those_shapes": -1.72}, "rVV10's_term_within_the_whole_eV": -0.25, "bader_charges_e": {"net_on_the_adsorbate's_atoms": -0.27, "at_its_closest_bonds_before_and_after": {"adsorbate C (which had bonds to 2 F)": [1.37, 1.08], "surface Ti (which had 3 F and 3 N among its neighbours)": [1.79, 1.6]}}, "dipole_of_the_free_adsorbate_debye": 0.68, "work_function_clean_and_covered_eV": [4.33, 4.52], "d_band_centre_of_the_clean_site_from_the_fermi_level_eV": {"Ti": 0.66}, "vibrations": {"about": "Harmonic and unscaled. The slab is fixed but for atoms bonded to the adsorbate (unless 6.5 or more times as heavy as their partner), so some modes are partly the slab's. The zero-point change is with all of it fixed. The adsorbed list has only modes with over 12% of their kinetic energy on the adsorbate. Modes against the surface are rough, and those under 100 cm⁻¹ aren't listed.", "free_per_cm": [1214, 1086, 669], "adsorbed_per_cm": [1158, 1123, 667, 534, 344, 291, 213, 165, 127, 117], "change_of_zero_point_energy_on_adsorption_eV": 0.08}, "other_relaxed_structures": [{"binding": "Its C is bonded to 2 Ti of the surface; 1 of its F is bonded to 1 Ti of the surface. Within the slab 2 Ti–F bonds opened and 1 Ti–F bond formed.", "closest_bonds": ["adsorbate C (which had bonds to 2 F) to surface Ti (which had 3 F and 3 N among its neighbours), 2.00 Å", "adsorbate F (which had bonds to 1 C) to surface Ti (which had 3 F and 3 N among its neighbours), 2.45 Å"], "energy_from_the_same_zero_eV": -0.3}, {"binding": "Its C is bonded to 2 Ti of the surface. Within the slab 2 Ti–F bonds opened and 1 Ti–F bond formed.", "closest_bonds": ["adsorbate C (which had bonds to 2 F) to surface Ti (which had 3 F and 3 N among its neighbours), 2.04 Å", "adsorbate C (which had bonds to 2 F) to surface Ti (which had 3 F and 3 N among its neighbours), 2.71 Å"], "energy_from_the_same_zero_eV": -0.27}, {"binding": "No atom of it is within bonding distance of the surface, and it has no ordinary hydrogen bond.", "energy_from_the_same_zero_eV": -0.19}], "structure": {"about": "In Å, from the slab's nearest atom, with z along the outward normal.", "cell_ang": [[10.347, 0.0, 0.0], [-5.174, 8.961, 0.0], [0.0, 0.0, 26.0]], "adsorbate": ["C -0.34 0.58 2.00", "F 0.47 1.27 2.76", "F -1.33 0.21 2.77"], "nearest_atoms_of_the_slab": ["Ti 0.00 0.00 0.00", "F -1.43 2.49 1.42", "F -0.88 -1.72 1.03", "F 1.94 -0.08 1.02", "F 1.77 3.00 1.11", "F -3.47 -0.02 1.12", "Ti -2.43 1.46 -0.02", "Ti -0.04 2.85 -0.03", "N -1.69 -0.03 -1.24", "N 0.88 1.45 -1.23", "Ti -2.58 -1.49 -0.16", "Ti 2.61 1.50 -0.17"]}}, "as_the_other_functionals_relaxed_it": {"rev-vdW-DF2": {"lattice_longer_by_percent": 0.1, "bond_from_its_C_to_Ti_ang": 2.16}, "vdW-DF2": {"lattice_longer_by_percent": 2.5, "bond_from_its_C_to_Ti_ang": 2.19}}, "orbital_levels_from_the_vacuum_eV": {"about": "An empty level within 1.2 eV of the vacuum is left out.", "r²SCAN+rVV10": {"free_adsorbate": {"highest_filled": -7.59, "lowest_empty": -3.33}}}, "runs_below": "They are those on the slab with its adsorbate, and any that ran out of memory. The references' had like inputs, and are left out with their warnings. The first steps were stopped after six on purpose, which the DFT code can call a failure.", "run_times": ["relaxations with a learned potential, and not DFT (111 atoms): 21 s on one shared H100.", "search for poses with the learned potential PET-MAD-S 1.6.0 and D3 (111 atoms): 748 s on 16 vCPUs (AMD EPYC).", "r²SCAN+rVV10 first steps from several poses in the DFT code, 3 runs (111 atoms): 690 to 1,070 s each on 8 vCPUs (Intel Xeon).", "r²SCAN+rVV10 relaxation, 2 runs (111 atoms): 64 to 198 s each on 8 vCPUs (AMD EPYC).", "r²SCAN+rVV10 forces at displaced structures, for vibrations, in the DFT code (111 atoms): 2,554 s on 8 vCPUs (Intel Xeon).", "r²SCAN+rVV10 single point, 4 runs (111 atoms): 525 to 889 s each on 8 vCPUs (Intel Xeon).", "rev-vdW-DF2 relaxation (111 atoms): 346 s on 8 vCPUs (Intel Xeon).", "rev-vdW-DF2 single point (111 atoms): 216 s on 8 vCPUs (Intel Xeon).", "vdW-DF2 relaxation (111 atoms): 223 s on 8 vCPUs (Intel Xeon).", "vdW-DF2 single point (111 atoms): 146 s on 8 vCPUs (Intel Xeon)."]}